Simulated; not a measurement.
{"material": "amorphous Zr₀.₇Ti₀.₃O₂ on Ge", "family": "amorphous insulators on silicon, germanium and other cubic channels", "design": {"channel": "Ge", "host": "Zr", "guest": "Ti", "share": 0.3, "nitrogen": 0}, "what": "one cell of amorphous Zr₀.₇Ti₀.₃O₂", "formula": "Ti10Zr23O66", "method": "Quenched from the melt with the learned potential PET-MAD, which also gave the vibrations, and relaxed with its cell in r²SCAN (our DFT code). The gap with vibrations is from one snapshot, so its difference from the gap at rest is noisy. A gap is at Γ. It passes over one filled level for every 20 anions, and up to as many empty ones that are spread over fewer than ten atoms. The optical permittivity is from r²SCAN in VASP.", "check_against_measurements": {"summary": "This method failed its check, against internal photoemission from one group on 12 channels and photoemission from seven groups on silicon. Between channels, a change in the insulator's conduction edge over the channel's valence edge was 0.68 eV off (root mean square), where 0.5 was allowed and predicting no change gives 0.70. A change of insulator was 0.69 eV off for electrons, against 0.64, and 0.87 for holes, against 0.92. Without silica, both were about twice as far off as predicting no change. Against internal photoemission, the conduction edges of insulators other than silica lay 0.5 eV too low on silicon, on average, and 0.5 eV too high on germanium. Barriers for holes were 0.7 eV too high on average, and Al₂O₃'s and HfO₂'s on silicon 0.9 to 2.3 eV too high. Nine of the alloy channels weren't compared, SiGe among them. The channel's gap, which the barrier for electrons subtracts, is unchecked, as are the density, the permittivity and the bonds.", "properties": {}}, "caveats": ["By our own rule, a cell is partly crystallised if its cations' strongest Bragg peak is over half a perfect crystal's. Glassy ones have 0.15 to 0.4 of it, and some lie between.", "The hybrid's gaps of these glasses can miss those of real films by about 2 eV either way. Silica's is 9.9 eV against a measured 8.9 (Afanas'ev and Stesmans, 2000)."], "quench_ps": 13.8, "partly_crystallised": false, "density_g_cm3": 4.893, "optical_permittivity_zz": 4.862, "gap_ev": {"r2scan": 3.49, "hse06": 4.695, "dielectric_dependent_pbe0": 5.031, "dielectric_dependent_pbe0_with_vibrations": 4.984}, "cations": {"Ti": {"anions_around": 5.7, "median_bond_angstrom": 1.954}, "Zr": {"anions_around": 6.826, "median_bond_angstrom": 2.132}}, "largest_force_left_ev_angstrom": 0.038, "structure_from_learned_potential": {"lattice_angstrom": [[10.738, 0.0, 0.0], [0.0, 10.738, 0.0], [0.0, 0.0, 10.738]], "sites_fractional": [["O", 0.9432, 0.2069, 0.0936], ["Ti", 0.7714, 0.2803, 0.2225], ["Zr", 0.0972, 0.0818, 0.7147], ["Zr", 0.7978, 0.5673, 0.5008], ["O", 0.5799, 0.4665, 0.8971], ["O", 0.3676, 0.6495, 0.1977], ["O", 0.4357, 0.7148, 0.9713], ["Zr", 0.5423, 0.6685, 0.2751], ["Ti", 0.1632, 0.9653, 0.0083], ["Zr", 0.3108, 0.4579, 0.2286], ["O", 0.2344, 0.8536, 0.1409], ["O", 0.8115, 0.842, 0.8022], ["Zr", 0.661, 0.9613, 0.1054], ["Zr", 0.1568, 0.4532, 0.9353], ["O", 0.4263, 0.0341, 0.844], ["O", 0.7291, 0.3218, 0.051], ["O", 0.4467, 0.3765, 0.6178], ["O", 0.3807, 0.3937, 0.0641], ["Zr", 0.9143, 0.5276, 0.7826], ["O", 0.1068, 0.0058, 0.488], ["Zr", 0.9041, 0.7804, 0.9636], ["Ti", 0.9474, 0.9003, 0.5365], ["O", 0.9715, 0.8608, 0.3633], ["O", 0.9403, 0.156, 0.7832], ["O", 0.0242, 0.9213, 0.9385], ["O", 0.5937, 0.9048, 0.9374], ["O", 0.9673, 0.4271, 0.9593], ["O", 0.8813, 0.4044, 0.2504], ["O", 0.6692, 0.42, 0.5349], ["Zr", 0.0129, 0.5148, 0.1968], ["O", 0.7969, 0.6242, 0.9233], ["O", 0.066, 0.2206, 0.3214], ["Zr", 0.1527, 0.9237, 0.317], ["O", 0.3433, 0.2942, 0.3327], ["O", 0.7608, 0.5986, 0.6825], ["O", 0.2732, 0.3241, 0.8556], ["O", 0.2709, 0.1324, 0.1053], ["Zr", 0.8631, 0.246, 0.9332], ["O", 0.078, 0.0151, 0.1619], ["O", 0.2482, 0.1888, 0.6436], ["O", 0.5728, 0.705, 0.7797], ["O", 0.8107, 0.7773, 0.5379], ["Zr", 0.6948, 0.0602, 0.4028], ["O", 0.5784, 0.5317, 0.123], ["O", 0.0262, 0.1984, 0.5737], ["O", 0.5947, 0.921, 0.6826], ["Ti", 0.3443, 0.7223, 0.5115], ["O", 0.6746, 0.1915, 0.6648], ["O", 0.2382, 0.7805, 0.4028], ["Ti", 0.288, 0.7171, 0.0585], ["O", 0.6163, 0.3425, 0.2559], ["O", 0.7162, 0.625, 0.3388], ["Zr", 0.6173, 0.0692, 0.8084], ["O", 0.4999, 0.1932, 0.0923], ["O", 0.3266, 0.8043, 0.6641], ["O", 0.0179, 0.6365, 0.6267], ["O", 0.1559, 0.5224, 0.3231], ["O", 0.1701, 0.3802, 0.5116], ["O", 0.8392, 0.0274, 0.5422], ["Zr", 0.2625, 0.3989, 0.6762], ["O", 0.1749, 0.5886, 0.0724], ["O", 0.1901, 0.09, 0.8863], ["O", 0.4967, 0.7362, 0.448], ["O", 0.5258, 0.1465, 0.3938], ["O", 0.533, 0.2446, 0.8523], ["Zr", 0.6149, 0.6424, 0.9668], ["Zr", 0.1613, 0.7114, 0.7361], ["Zr", 0.4401, 0.8412, 0.8237], ["Zr", 0.3631, 0.1866, 0.944], ["O", 0.9371, 0.675, 0.1344], ["Ti", 0.0958, 0.1937, 0.1652], ["O", 0.0332, 0.662, 0.8709], ["O", 0.2481, 0.8279, 0.9025], ["Ti", 0.7071, 0.7845, 0.692], ["O", 0.0521, 0.8915, 0.6809], ["Ti", 0.0785, 0.5291, 0.4911], ["O", 0.9259, 0.4326, 0.5491], ["Ti", 0.5593, 0.3744, 0.0581], ["O", 0.1437, 0.3656, 0.1251], ["O", 0.262, 0.5682, 0.8141], ["Zr", 0.8553, 0.2507, 0.5935], ["O", 0.7835, 0.2294, 0.4136], ["O", 0.8028, 0.3635, 0.7714], ["O", 0.73, 0.1066, 0.2205], ["O", 0.8343, 0.883, 0.1089], ["O", 0.4559, 0.5038, 0.3565], ["O", 0.739, 0.0955, 0.9472], ["Zr", 0.8338, 0.7671, 0.2707], ["O", 0.6384, 0.756, 0.1329], ["O", 0.2828, 0.0592, 0.3409], ["O", 0.6995, 0.8934, 0.3199], ["Zr", 0.6068, 0.3726, 0.7302], ["Zr", 0.5249, 0.3434, 0.4247], ["Ti", 0.4176, 0.1167, 0.2354], ["O", 0.4879, 0.9735, 0.1998], ["O", 0.953, 0.6063, 0.381], ["O", 0.2415, 0.5897, 0.5754], ["O", 0.0802, 0.4268, 0.7537], ["Zr", 0.1907, 0.1894, 0.4588]]}, "structure_after_r2scan": {"lattice_angstrom": [[11.103, 0.175, 0.096], [0.175, 10.776, -0.23], [0.096, -0.23, 10.314]], "sites_fractional": [["O", 0.9332, 0.2129, 0.1047], ["Ti", 0.7668, 0.2856, 0.226], ["Zr", 0.1099, 0.0773, 0.7122], ["Zr", 0.7862, 0.4904, 0.4427], ["O", 0.5757, 0.4685, 0.8779], ["O", 0.3706, 0.6362, 0.1732], ["O", 0.443, 0.7239, 0.959], ["Zr", 0.5424, 0.6616, 0.2642], ["Ti", 0.1597, 0.9502, 0.0039], ["Zr", 0.2952, 0.468, 0.2217], ["O", 0.2283, 0.8353, 0.1296], ["O", 0.8197, 0.83, 0.7946], ["Zr", 0.6605, 0.9683, 0.1131], ["Zr", 0.13, 0.463, 0.939], ["O", 0.4265, 0.0314, 0.839], ["O", 0.7177, 0.324, 0.059], ["O", 0.439, 0.3668, 0.6229], ["O", 0.3823, 0.3891, 0.0577], ["Zr", 0.9073, 0.5321, 0.7595], ["O", 0.1206, 0.0086, 0.4934], ["Zr", 0.8978, 0.773, 0.9705], ["Ti", 0.9604, 0.9024, 0.5369], ["O", 0.9904, 0.859, 0.3589], ["O", 0.9488, 0.1507, 0.7894], ["O", 0.0247, 0.9, 0.9445], ["O", 0.5984, 0.9122, 0.9372], ["O", 0.9543, 0.4206, 0.9491], ["O", 0.8748, 0.4114, 0.2679], ["O", 0.6408, 0.4279, 0.5459], ["Zr", 0.0066, 0.5244, 0.2145], ["O", 0.7921, 0.6216, 0.911], ["O", 0.0717, 0.227, 0.325], ["Zr", 0.1678, 0.9151, 0.315], ["O", 0.3466, 0.2999, 0.321], ["O", 0.7797, 0.6031, 0.6356], ["O", 0.2501, 0.3248, 0.8653], ["O", 0.2788, 0.1452, 0.1137], ["Zr", 0.8584, 0.2482, 0.9358], ["O", 0.0917, 0.0206, 0.1644], ["O", 0.2605, 0.1825, 0.646], ["O", 0.5884, 0.705, 0.7676], ["O", 0.8251, 0.8085, 0.5213], ["Zr", 0.6942, 0.0833, 0.4299], ["O", 0.5759, 0.5232, 0.1116], ["O", 0.0471, 0.2058, 0.5863], ["O", 0.605, 0.9169, 0.6737], ["Ti", 0.3481, 0.6914, 0.4917], ["O", 0.675, 0.1759, 0.652], ["O", 0.234, 0.7654, 0.4052], ["Ti", 0.2887, 0.6969, 0.0275], ["O", 0.6411, 0.3816, 0.3026], ["O", 0.7102, 0.6361, 0.3497], ["Zr", 0.6143, 0.0623, 0.8102], ["O", 0.5034, 0.1955, 0.0922], ["O", 0.3392, 0.7779, 0.6565], ["O", 0.022, 0.6498, 0.6266], ["O", 0.1491, 0.5238, 0.3382], ["O", 0.1805, 0.3724, 0.5093], ["O", 0.8631, 0.0436, 0.5412], ["Zr", 0.2609, 0.387, 0.6795], ["O", 0.1654, 0.5856, 0.0946], ["O", 0.1867, 0.0848, 0.8944], ["O", 0.4823, 0.7541, 0.4257], ["O", 0.5276, 0.1666, 0.4001], ["O", 0.5253, 0.2457, 0.8574], ["Zr", 0.6149, 0.6426, 0.9575], ["Zr", 0.1658, 0.7111, 0.7393], ["Zr", 0.4497, 0.8392, 0.8047], ["Zr", 0.3542, 0.1877, 0.9439], ["O", 0.9212, 0.6725, 0.1469], ["Ti", 0.0913, 0.1976, 0.1618], ["O", 0.0266, 0.6505, 0.8765], ["O", 0.2537, 0.8297, 0.8879], ["Ti", 0.7237, 0.7743, 0.6742], ["O", 0.0669, 0.8895, 0.6828], ["Ti", 0.0741, 0.5226, 0.51], ["O", 0.9307, 0.4247, 0.5581], ["Ti", 0.5479, 0.3689, 0.0287], ["O", 0.1341, 0.3672, 0.1236], ["O", 0.2569, 0.5889, 0.8622], ["Zr", 0.8763, 0.236, 0.6073], ["O", 0.7951, 0.2482, 0.4298], ["O", 0.7988, 0.3583, 0.7637], ["O", 0.7207, 0.1227, 0.233], ["O", 0.8264, 0.8831, 0.1203], ["O", 0.4169, 0.5272, 0.3792], ["O", 0.7391, 0.1007, 0.9415], ["Zr", 0.8292, 0.7778, 0.3025], ["O", 0.6306, 0.7572, 0.1329], ["O", 0.292, 0.0515, 0.34], ["O", 0.7027, 0.9175, 0.3367], ["Zr", 0.6069, 0.3556, 0.7188], ["Zr", 0.4986, 0.3583, 0.428], ["Ti", 0.4179, 0.1246, 0.2351], ["O", 0.4941, 0.9801, 0.2025], ["O", 0.9436, 0.5995, 0.3932], ["O", 0.2385, 0.5779, 0.5944], ["O", 0.0867, 0.4476, 0.7394], ["Zr", 0.1994, 0.1859, 0.4576]]}, "run_times": ["r²SCAN and HSE06 on the channel's crystal in our DFT code (8 atoms): 44 s on 16 vCPUs (Intel Xeon).", "melt, quench and vibrations of the glass with PET-MAD, 6 runs (99 atoms): 1,515 to 1,631 s each on 4 vCPUs (AMD EPYC).", "r²SCAN relaxation of the glass in our DFT code, 6 runs (99 atoms): 95 to 451 s each on 16 vCPUs (AMD EPYC, Intel Xeon).", "levels of the glass in our DFT code, once with HSE06 and twice with dielectric-dependent PBE0, 6 runs (99 atoms): 178 to 382 s each on 16 vCPUs (AMD EPYC, Intel Xeon).", "melt and quench of the insulator on the channel with PET-MAD, 10 runs (224 atoms): 711 to 2,291 s each on 16 vCPUs (AMD EPYC, Intel Xeon).", "r²SCAN relaxation of the stack in our DFT code, 10 runs (224 atoms): 190 to 788 s each on 16 vCPUs (AMD EPYC, Intel Xeon)."]}